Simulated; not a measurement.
{"formula": "C3H8NO6PZn", "space_group": "P2_1/c", "property": "refractive index and optical absorption", "method": {"name": "r²SCAN+rVV10 by independent particles, moved to HSE06's gap, without excitons, local fields, phonons or spin–orbit coupling", "program": "dft", "known_error": "In our tests on 54 crystals with direct gaps over 1.2 eV, it missed the refractive index measured below the gap by 3% on average, while Abbe numbers were about a quarter too high, and absorption near the edge was often only half the measured."}, "notes": ["Local fields would lower the index and the absorption most for light polarised perpendicular to its chains.", "The onsets share the error of HSE06's gap. In our tests on 19 crystals other than halides to which it gave over 6 eV, HSE06 missed the measured gap, mostly an edge of absorption, by 0.65 eV on average, and was usually too narrow.", "The remaining notes are on the crystal's structure and ground state.", "The gap in r²SCAN+rVV10 is typically 20 to 30% too narrow, by our tests."], "values": {"refractive_index_at_long_wavelengths": 1.59, "electronic_permittivity": 2.53, "refractive_index_at_589_nm": 1.6, "refractive_index_at_589_nm_by_polarisation": {"along c": 1.58, "along b": 1.61, "along a": 1.62}, "birefringence_at_long_wavelengths": 0.036, "birefringence_at_589_nm": 0.039, "abbe_number": 71, "onset_of_direct_absorption_at_1_per_μm_eV": 6.99, "onset_above_band_gap_eV": 0.22, "onset_of_direct_absorption_at_10_per_μm_eV": 7.72, "direct_absorption_at_589_nm_per_μm": 0, "efficiency_of_an_ideal_solar_cell_0.5_μm_thick_by_direct_absorption_percent": 0.0}, "structure": {"cell": {"a": 9.252, "b": 5.082, "c": 15.151, "beta": 93.9}, "sites": [["N", "4e", 0.2058, 0.1831, 0.318], ["H", "4e", 0.0664, 0.2017, 0.0173], ["H", "4e", 0.0901, 0.0006, 0.8659], ["H", "4e", 0.1609, 0.0158, 0.4831], ["H", "4e", 0.1787, 0.2495, 0.2544], ["H", "4e", 0.207, -0.0188, 0.3174], ["H", "4e", 0.2481, 0.1743, 0.9929], ["H", "4e", 0.3091, 0.2439, 0.3375], ["H", "4e", 0.4627, 0.7336, 0.5101], ["Zn", "4e", 0.3441, 0.6578, 0.1682], ["C", "4e", 0.047, 0.6608, 0.1488], ["C", "4e", 0.0985, 0.2121, 0.8777], ["C", "4e", 0.1463, 0.2272, 0.4734], ["P", "4e", 0.4742, 0.659, 0.3667], ["O", "4e", 0.0488, 0.0574, 0.6854], ["O", "4e", 0.1569, 0.7074, 0.6275], ["O", "4e", 0.3515, 0.7057, 0.2963], ["O", "4e", 0.384, 0.2112, 0.6529], ["O", "4e", 0.4115, 0.7224, 0.9526], ["O", "4e", 0.5014, 0.6398, 0.6173]], "relaxed_in": "r²SCAN+rVV10", "starting_structure": "a measured one from the Crystallography Open Database"}, "ground_state": {"method": "r²SCAN+rVV10", "program": "dft", "energy_above_hull_meV_per_atom": 78, "magnetic_order": "none"}, "notes_on_the_results": {"notes": ["Every transition is moved up by 1.35 eV, which makes the least direct gap 6.84 eV, as in HSE06. The band gap in HSE06 is 6.78 eV, and without phonons nothing is absorbed between the two.", "The transition across r²SCAN+rVV10's least direct gap, at Γ, is forbidden or nearly so: its Kane energy 2|p|²/m is under 0.01 eV. The first transition at that point whose mean Kane energy is 1 eV or more lies 1.28 eV higher.", "Some polarisation reaches 1 per μm at 6.93 eV, and at 7.26 eV all of them do, a spread of 0.33 eV. The first polarisation lies at 20° from a and the last at 11° from c, 86° apart.", "Up to 14 eV, the mean ε₂, smoothed by 0.1 eV, has a peak of 1.5 at 8.1 eV."]}, "run_times": {"this_property": ["HSE06 single point with band energies (80 atoms, 8 k-points, bands at 5 k-points): 32 s on 32 vCPUs (AMD EPYC).", "r²SCAN+rVV10 single point with independent-particle optics (80 atoms, 24 k-points, 12-point k-mesh for the optics, 337 bands, k·p interpolation between the k-points): 47 s on 16 vCPUs (AMD EPYC).", "r²SCAN+rVV10 single point with independent-particle optics (80 atoms, 24 k-points, 1 k-point for the optics, 125 empty bands): 44 s on 16 vCPUs (AMD EPYC).", "Together these used 41 vCPU-minutes."]}}